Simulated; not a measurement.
{"formula": "Cu4GeP10", "space_group": "R3m", "property": "refractive index and optical absorption", "method": {"name": "r²SCAN by independent particles, moved to HSE06's gap, without excitons, local fields, phonons or spin–orbit coupling", "program": "dft", "known_error": "In our tests on 54 crystals with direct gaps over 1.2 eV, it missed the refractive index measured below the gap by 3% on average, while Abbe numbers were about a quarter too high, and absorption near the edge was often only half the measured."}, "notes": ["Local fields, which are strong in a molecule or a molecular ion, would lower the index most along its bonds, and can halve the birefringence.", "The onsets share the error of HSE06's gap. In our tests on 80 compounds of Cu or Ag, HSE06 missed the measured gap by 0.35 eV on average, and was usually too narrow.", "Coordinates of k are in the reciprocal axes of the conventional cell."], "caution": "Some of these results are doubtful; see the notes after them.", "structure": {"cell": {"a": 7.232, "c": 17.896}, "sites": [["Cu", "3a", 0, 0, 0], ["Cu", "9b", 0.1588, 0.8412, 0.2094], ["Ge", "3a", 0, 0, 0.4124], ["P", "3a", 0, 0, 0.8737], ["P", "9b", 0.1629, 0.8371, 0.8326], ["P", "9b", 0.1657, 0.8343, 0.711], ["P", "9b", 0.1704, 0.8296, 0.3331]], "relaxed_in": "r²SCAN", "starting_structure": "a guess, made by putting other elements into another crystal's structure, and relaxing or resizing it with learned potentials"}, "values": {"refractive_index_at_long_wavelengths": 3.44, "electronic_permittivity": 11.8, "refractive_index_at_589_nm": 4.35, "refractive_index_at_589_nm_by_polarisation": {"across c": 4.28, "along c": 4.51}, "birefringence_at_long_wavelengths": 0.078, "birefringence_at_589_nm": 0.23, "abbe_number": null, "onset_of_direct_absorption_at_1_per_μm_eV": 1.78, "onset_above_band_gap_eV": 1.07, "onset_of_direct_absorption_at_10_per_μm_eV": 2.14, "direct_absorption_at_589_nm_per_μm": 7.7, "efficiency_of_an_ideal_solar_cell_0.5_μm_thick_by_direct_absorption_percent": 7.8}, "ground_state": {"method": "r²SCAN", "program": "dft", "energy_above_hull_meV_per_atom": 24, "magnetic_order": "none"}, "notes_on_the_results": {"notes": ["Every transition is moved up by 0.50 eV, which makes the least direct gap 1.44 eV, as in HSE06. The band gap in HSE06 is 0.71 eV, and without phonons nothing is absorbed between the two.", "The transition across r²SCAN's least direct gap, at the zone-boundary point k = (0, 0, 1.5), is forbidden or nearly so: its Kane energy 2|p|²/m is under 0.01 eV. The first transition at that point whose mean Kane energy is 1 eV or more lies 0.90 eV higher.", "Direct absorption that is under 1 per μm, but can still matter in a thick piece, begins at the least direct gap of 1.44 eV.", "The polarisations' onsets lie close together: their spread, from where one reaches 1 per μm to where all do, is 0.01 eV.", "Up to 8 eV, the mean ε₂, smoothed by 0.1 eV, has a peak of 20 at 4.0 eV.", "Light of 589 nm lies above the direct gap, so the index there is the real part of a complex one, which we haven't tested and which can change fast with the wavelength. The mean index rises by 0.1159 from 656 to 486 nm, for an Abbe number of 29.0, which doesn't count, since the crystal absorbs at or near those wavelengths.", "Sunlight (AM1.5G) offers 60.1 mA/cm² above the band gap of 0.71 eV, of which a film 500 nm thick on a mirror, with no reflection at its front, absorbs 20.9 by direct transitions. With only the radiative loss of a perfect absorber with that gap, a film's efficiency would be 7.8%. With so indirect a gap a real film also absorbs with a phonon's help, as silicon does, and could be far more efficient.", "The remaining notes are on the crystal's structure and ground state.", "In r²SCAN, a gap as narrow as this crystal's is often half the real one, or less."]}, "run_times": {"this_property": ["HSE06 single point with band energies (15 atoms, 4×4×4 k-mesh, bands at 1 k-point): 29 s on 16 vCPUs (AMD EPYC).", "r²SCAN single point with independent-particle optics (15 atoms, 5×5×5 k-mesh, 124 bands, k·p interpolation between the k-points): 66 s on 4 vCPUs (AMD EPYC).", "r²SCAN single point with independent-particle optics (15 atoms, 5×5×5 k-mesh, 1 k-point for the optics, 21 empty bands): 30 s on 4 vCPUs (AMD EPYC).", "Together these used 14 vCPU-minutes."]}}